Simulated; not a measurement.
{"formula": "BaY2ZnO5", "space_group": "Pnma", "property": "the electronic and static permittivities, Born charges and optical vibrations at Γ", "method": {"name": "a repeat of the dielectric response, starting from the crystal as relaxed in r²SCAN", "program": "VASP 6.6.1", "run_in": "r²SCAN", "the_first_calculation_was_run_in": "r²SCAN", "as_run": ["VASP calculated the response to a field from finite fields, and the vibrations at Γ from displacements in r²SCAN, for the crystal as our DFT code relaxed it."], "by_quantity": ["birefringence: r²SCAN, of the electrons alone, at long wavelengths; in size", "refractive index: r²SCAN, of the electrons alone, at long wavelengths"], "the_first_calculation_in_general": "Perturbation theory gives the electronic permittivity and, except in most magnets, the Born charges. Where it can't take the ground state's functional, another stands in. Harmonic vibrations give the ions' part. Against measurements, r²SCAN's electronic permittivity was typically 5% off (HSE06's 2%), at worst 31% high or 66% low, and the top frequency 3%. Across 120 crystals, r²SCAN's static permittivity was typically 4% off below 20, and 21% above. Our DFT code gives the electrons' response and force constants. A repeat uses VASP. Our own scripts take slopes where runs give only forces or Berry phases, impose symmetry and sum rules, find the modes, and apply Gonze and Lee's formulas.", "caveats": ["VASP's response to a field is on a fixed k-mesh, and unlike our DFT code's has no test of its own error."]}, "notes": ["VASP calculated the response to a field from finite fields, and the vibrations at Γ from displacements in r²SCAN, for the crystal as our DFT code relaxed it.", "VASP's response to a field is on a fixed k-mesh, and unlike our DFT code's has no test of its own error. We set its finite fields up to 2.5 times as strong as those from which VASP warns of tunnelling."], "values": {"electronic_permittivity": 4.18, "static_permittivity": 19.1, "refractive_index": 2.044, "birefringence": 0.02, "lowest_optical_vibration_at_Γ_in_cm⁻¹": 59, "highest_vibration_at_Γ_without_the_longitudinal_shift_in_cm⁻¹": 604, "highest_vibration_at_Γ_with_the_longitudinal_shift_in_cm⁻¹": 604}, "structure": {"cell": {"a": 12.328, "b": 5.71, "c": 7.073}, "sites": [["Ba", "4c", 0.1004, 0.25, 0.0769], ["Y", "4c", 0.2079, 0.25, 0.6198], ["Y", "4c", 0.4255, 0.25, 0.8994], ["Zn", "4c", 0.3497, 0.25, 0.3087], ["O", "4c", 0.3993, 0.25, 0.5738], ["O", "8d", 0.0657, 0.5029, 0.6659], ["O", "8d", 0.2249, 0.4984, 0.358]], "relaxed_in": "r²SCAN", "starting_structure": "a measured one from the Crystallography Open Database"}, "notes_on_the_results": {"notes": ["Electronic permittivity ε∞, with the ions held: 4.22 along a, 4.17 along b and 4.14 along c, with a mean of 4.18. Well below the gap and above the vibrations, the mean gives a refractive index of 2.044, and the birefringence is 0.020.", "Born charges in e, as means over directions, with their range over an element's sites: Ba +2.76, Y +3.68 to +3.78, Zn +2.08, O −2.49 to −2.42.", "Static permittivity, with the ions free and the cell held: 18.2 along a, 20.7 along b and 18.5 along c, with a mean of 19.1. Of the 15.0 that the ions add to the mean, 2.01 comes from the vibration at 306 cm⁻¹ (kinetic energy 55% O and 43% Y), 1.50 from that at 100 cm⁻¹ (48% Ba, 37% O and 11% Y) and 1.47 from that at 218 cm⁻¹ (92% O). The lowest vibration that adds 0.1 or more is at 76 cm⁻¹ (85% Ba and 13% Y), and adds 0.13. The polar vibrations' mean frequency, weighted by what each adds and taken over inverse squares, is 160 cm⁻¹.", "Optical vibrations at Γ, without the longitudinal shift, run from 59 to 604 cm⁻¹, and number 105. The lowest one's kinetic energy is 34% Y, 29% Ba, 26% O and 12% Zn, and the highest one's 99% O. With the field that a long polar wave brings, the highest frequency in any direction is 604 cm⁻¹, and that vibration's kinetic energy is 91% O."]}, "run_times": {"this_calculation": ["VASP, r²SCAN finite-field permittivity and Born charges with their ground state (36 atoms, 32 k-points): 3.5 h on 16 vCPUs (Intel Xeon).", "VASP, r²SCAN forces in one displaced cell for Γ phonons, 32 runs (36 atoms, 24 k-points): 5.4 to 18 min each on 16 vCPUs, summing to 5.4 h.", "Together these used 141 vCPU-hours."]}}